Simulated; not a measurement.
{"formula": "C8H18Cl2N6O4Pt", "space_group": "P-1", "property": "band gap", "method": {"name": "HSE06, without phonons or spin–orbit coupling, but for the values that name the coupling", "program": "dft", "known_error": "In our tests on crystals of molecules or rare-gas atoms, HSE06's gap was 2 to 4.6 eV narrower than our G₀W₀'s and 3.8 narrower than one measured band gap, though 0.3 above one edge of absorption."}, "notes": ["If this gap lies between the filled and the empty d levels of Pt, excitations within that shell can absorb light far below it.", "The change that spin–orbit coupling makes to the gap is from HSE06 made self-consistent with it.", "Coordinates of k are in the reciprocal axes of the conventional cell."], "values": {"band_gap_eV": 4.56, "gap_type": "indirect", "valence_top_at": "zone-boundary point k = (0, 0.5, 0.5)", "conduction_bottom_at": "Γ", "least_direct_gap_eV": 4.62, "least_direct_gap_at": "zone-boundary point k = (0.5, 0.5, 0)", "band_gap_with_spin_orbit_eV": 4.44, "least_direct_gap_with_spin_orbit_eV": 4.51}, "structure": {"cell": {"a": 6.866, "b": 6.919, "c": 8.932, "alpha": 74.18, "beta": 73.01, "gamma": 63.19}, "sites": [["Pt", "1a", 0, 0, 0], ["C", "2i", 0.1263, 0.3016, 0.7105], ["C", "2i", 0.2635, 0.9394, 0.4299], ["C", "2i", 0.3277, 0.3156, 0.589], ["C", "2i", 0.4239, 0.0135, 0.7773], ["O", "2i", 0.0665, 0.5654, 0.2919], ["O", "2i", 0.4433, 0.6338, 0.1659], ["N", "2i", 0.1972, 0.1172, 0.82], ["N", "2i", 0.4545, 0.1624, 0.1364], ["N", "2i", 0.5038, 0.1099, 0.6367], ["H", "2i", 0.1659, 0.1162, 0.4069], ["H", "2i", 0.2012, 0.8568, 0.3787], ["H", "2i", 0.244, 0.8853, 0.5582], ["H", "2i", 0.3066, 0.3363, 0.4683], ["H", "2i", 0.3541, 0.4553, 0.6008], ["H", "2i", 0.2859, 0.2191, 0.1639], ["H", "2i", 0.3076, 0.6063, 0.1957], ["H", "2i", 0.4312, 0.5072, 0.8432], ["H", "2i", 0.4768, 0.7772, 0.9756], ["Cl", "2i", 0.075, 0.7309, 0.8612]], "relaxed_in": "r²SCAN+rVV10", "starting_structure": "a measured one from the Crystallography Open Database"}, "ground_state": {"method": "r²SCAN+rVV10", "program": "dft", "energy_above_hull_meV_per_atom": 141, "band_gap_eV": 3.27, "band_gap_with_spin_orbit_eV": 3.14, "magnetic_order": "none"}, "notes_on_the_results": {"notes": ["The remaining notes are on the crystal's structure and ground state.", "Its volume ends 8% smaller than in the measured structure from which it began. The calculation leaves out thermal and zero-point expansion."]}, "run_times": {"this_property": ["HSE06 single point with band energies, 2 runs (39 atoms): 10 s (12 k-points, bands at 2 k-points) and 34 s (18 k-points, bands at 7 k-points) on 16 vCPUs.", "HSE06+SOC single point with band energies (39 atoms, 12 k-points, bands at 2 k-points): 80 s on 16 vCPUs (Intel Xeon).", "Together these used 33 vCPU-minutes."]}}